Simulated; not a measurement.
{"series": "Guests making the same hops into vacancies of amorphous Ni₅₀Zr₅₀, in which only the guest changes", "guest": "Re", "host": "amorphous Ni₅₀Zr₅₀", "what": "One Re atom on a site of Ni or Zr, hopping into a vacancy of that site's element beside it. A real glass needn't diffuse by vacancies, which can close up, above all when it's warm.", "method": "Plane-wave PAW DFT in our DFT code, in neutral cells at the host's own lattice, with a Gaussian smearing of 0.1 eV and no vibrational terms. r²SCAN relaxed the atoms to about 0.025 eV/Å, and ran climbing-image elastic bands to 0.06, at the one k-point (¼, ¼, ¼) and without the program's default test that a top has only one unstable direction. Its energies are single points with a search for lower electronic states, on a shifted 2×2×2 mesh, with a smooth cutoff centred on 510 eV, and are extrapolated to no smearing. PBEsol and RPBE have the same structures, scaled to the host's volume in that functional, with no relaxation or search of their own, so a very low barrier can come out negative. They start from r²SCAN's state, or for a foreign guest from V to Ni afresh, with a moment on it.", "search": "The learned potential PET-MAD-S 1.6 tried 96 random vacancies, each with up to three of its nearest like atoms. 54 stayed open at both ends of a hop with a barrier, and each took its easiest such hop. r²SCAN ran 12 of them for the host's own atom, and these are among those that it confirmed. So they aren't a fair sample of all its sites, and probably favour that atom over a guest. A guest starts from that atom's band. The potential also relaxed three bowed paths for it, and r²SCAN ran the lowest that went another way, if that was about as low. Other neighbours' hops, and the vacancy's way back round the guest, weren't tried.", "definitions": "The substitution energy is that of exchanging a host atom for the guest, with both elements as reservoirs. It and the binding count from any lower state to which the host relaxed once its atom was put back (host_settled_by_eV). A vacancy's formation energy is against its own element too. The binding is positive where the guest makes the vacancy cheaper to form. The barrier is the path's top over its start. The activation over the host's own atom is the guest's barrier, less that atom's on the same hop and less the binding. An element's reference is its crystal, relaxed in each functional: hexagonal close-packed Re; face-centred cubic Ni (μB an atom: 0.7 in r²SCAN, 0.6 in PBEsol, 0.7 in RPBE); hexagonal close-packed Zr. A rate is (kT/h) exp(−barrier/kT), with that prefactor assumed, for a guest that is already at the start. It ignores the hop back, and so is no rate of diffusion. Neighbours lie within 0.45 Å of the sum of the two covalent radii. Charges and volumes are Bader's, and are null where the program warned of unstable basins at or beside the guest, and for Be, whose charges proved erratic. Moments are Hirshfeld's, and in a host that is otherwise no magnet a small one on the cell alone may be an artefact. atoms_near lists those within 3.6 Å of the guest, by their x, y and z from it in Å. band is at the one k-point, and gives each image's distance of the guest from its start in Å, and its energy in eV. Of the other bands, an unfinished one was usually stopped as too high, so its top is no saddle, and one to no well ends under 0.05 eV below its top. band's_warnings are the program's own codes. estimated_change_at_a_relaxed_volume_eV comes from the pressures and the bulk modulus, and isn't included in any value.", "lab_check": "This missed its check. In 14 cases in glasses of metals alone, changes between guests in the main method's mean activation over the host's own atom were set against those in measured activation energies of diffusion (Hahn et al., 1987; Dörner and Mehrer, 1991; Sharma et al., 1994; Faupel et al., 2003). They were off by a mean of 0.28 eV, or 99% of their measured size, and 3 of the 6 over 0.3 eV had the right sign. No barrier, binding, substitution energy or vacancy's energy was checked by itself.", "known_errors": "Sites differ, and one guest's barriers in one host scatter by a median 60% of their mean. A missed path leaves a barrier too high. Twice as many bowed paths from another seed moved 48 barriers by a mean of 0.000 eV (0.0% of their mean size). Going from the one k-point to the mesh moved 1309 barriers of voids and vacancies by a mean of 0.05 eV (5% of their mean size), and a 3×3×3 mesh then moved 16 voids' barriers by a mean of 0.02 eV (1% of their mean size). VASP's r²SCAN, on the same structures, differed from 23 barriers by a mean of 0.005 eV (0.5% of their mean size). The test of a top's order left 13 voids' barriers unchanged, 12 of them in metallic glasses. Three more, in trial cells of nitrides, gave no comparison, as the repeat found a lower start. No larger cell was tried.", "the_host": {"cells": "3 periodic cells with no surface, chosen from four or five for a low energy and no strong Bragg peak, though so small a cell can be partly ordered or demixed. Learned potentials quenched them from the melt (NEP89, under 1 GPa, at about 1, 20 and 30 K/ps). The learned PET-MAD-S 1.6 annealed each briefly and kept whichever of 380 or more local disturbances, swaps of unlike atoms among them, lowered it, and r²SCAN relaxed it to about zero stress. Such a glass can still settle further, and a deposited film can be more porous, less pure or crystalline.", "atoms_in_a_cell": {"Ni": 50, "Zr": 50}, "in_r²SCAN_without_spin": {"density_g_cm3": 7.52, "one_cell's_rough_bulk_modulus_GPa": 140, "states_at_the_Fermi_level_per_eV_and_atom": 0.84, "mean_Bader_charges_e": {"Ni": -1.28, "Zr": 1.28}}}, "over_the_hops": {"on_Ni_sites": {"substitution_energy_eV": {"count": 2, "mean": {"r²SCAN": 0.78, "PBEsol": 0.86, "RPBE": 0.79}, "r²SCAN's_range": [0.66, 0.9], "r²SCAN's_standard_error": 0.12, "methods'_agreement_beyond_0.05_eV": {"on_each_member's_sign": {"agree": 2, "disagree": 0}, "on_each_pair's_order": {"agree": 1, "disagree": 0}}}, "binding_to_the_vacancy_eV": {"count": 1, "mean": {"r²SCAN": -0.13, "PBEsol": -0.22, "RPBE": -0.18}, "methods'_agreement_beyond_0.05_eV": {"on_each_member's_sign": {"agree": 1, "disagree": 0}}}, "barrier_eV": {"count": 1, "mean": {"r²SCAN": 0.75, "PBEsol": 0.66, "RPBE": 0.71}, "methods'_agreement_beyond_0.05_eV": {"on_each_member's_sign": {"agree": 1, "disagree": 0}}}, "activation_over_the_host's_own_atom_eV": {"count": 1, "mean": {"r²SCAN": 0.28, "PBEsol": 0.29, "RPBE": 0.32}, "methods'_agreement_beyond_0.05_eV": {"on_each_member's_sign": {"agree": 1, "disagree": 0}}}}, "on_Zr_sites": {"substitution_energy_eV": {"count": 2, "mean": {"r²SCAN": 0.61, "RPBE": 0.67}, "r²SCAN's_range": [0.25, 0.97], "r²SCAN's_standard_error": 0.36, "methods'_agreement_beyond_0.05_eV": {"on_each_member's_sign": {"agree": 2, "disagree": 0}, "on_each_pair's_order": {"agree": 1, "disagree": 0}}}, "binding_to_the_vacancy_eV": {"count": 1, "mean": {"r²SCAN": -0.12, "PBEsol": -0.14, "RPBE": -0.1}, "methods'_agreement_beyond_0.05_eV": {"on_each_member's_sign": {"agree": 1, "disagree": 0}}}, "barrier_eV": {"count": 1, "mean": {"r²SCAN": 1.04, "PBEsol": 1.05, "RPBE": 1.05}, "methods'_agreement_beyond_0.05_eV": {"on_each_member's_sign": {"agree": 1, "disagree": 0}}}, "activation_over_the_host's_own_atom_eV": {"count": 1, "mean": {"r²SCAN": 1.02, "PBEsol": 0.99, "RPBE": 0.99}, "methods'_agreement_beyond_0.05_eV": {"on_each_member's_sign": {"agree": 1, "disagree": 0}}}}}, "hops": [{"hop": 1, "cell": 1, "between_sites_of": "Ni", "no_barrier": "The guest hardly rests at its start, as its path rises by under 0.05 eV, on the band or in the single points.", "no_binding": "The pair falls from its start with hardly any barrier, so that is no resting place.", "substitution_energy_eV": {"r²SCAN": 0.9, "PBEsol": 0.97, "RPBE": 0.91}, "barrier_of_the_host's_own_atom_eV": {"r²SCAN": 0.18, "PBEsol": 0.24, "RPBE": 0.22}, "vacancy's_formation_energy_with_no_guest_eV": {"r²SCAN": 1.71, "PBEsol": 1.78, "RPBE": 1.68}, "in_r²SCAN": {"with_no_vacancy": {"distance_from_the_site_Å": 0.3, "neighbours": {"Ni": {"count": 2, "shortest_Å": 2.44, "mean_Å": 2.59}, "Zr": {"count": 8, "shortest_Å": 2.62, "mean_Å": 2.88}}, "charge_e": -1.92, "volume_Å³": 25.2, "moment_μB": 0.0}, "at_the_start": {"neighbours": {"Ni": {"count": 1, "shortest_Å": 2.77, "mean_Å": 2.77}, "Zr": {"count": 8, "shortest_Å": 2.63, "mean_Å": 2.89}}, "charge_e": -2.15, "volume_Å³": 29.1, "moment_μB": 0.0, "atoms_near": "Zr -1.64 -1.47 -1.44; Zr 1.08 2.41 0.27; Zr 2.51 -0.33 1.04; Ni -1.57 -1.87 1.31; Zr 0.98 -2.62 -0.36; Zr -1.00 0.25 2.66; Zr 1.98 -0.16 -2.12; Zr -0.66 1.48 -2.41"}}}, {"hop": 2, "cell": 1, "between_sites_of": "Zr", "no_barrier": "Beside this guest, a host atom (Zr) moved into the vacancy, so the guest doesn't make this hop.", "no_binding": "The vacancy didn't stay open beside this guest.", "substitution_energy_eV": {"r²SCAN": 0.97, "PBEsol": 0.96, "RPBE": 1.01}, "barrier_of_the_host's_own_atom_eV": {"r²SCAN": 0.15, "PBEsol": 0.15, "RPBE": 0.18}, "vacancy's_formation_energy_with_no_guest_eV": {"r²SCAN": 2.95, "PBEsol": 3.17, "RPBE": 2.8}, "in_r²SCAN": {"with_no_vacancy": {"distance_from_the_site_Å": 0.1, "neighbours": {"Ni": {"count": 6, "shortest_Å": 2.44, "mean_Å": 2.71}, "Zr": {"count": 8, "shortest_Å": 2.9, "mean_Å": 3.11}}, "charge_e": -0.88, "volume_Å³": 21.7, "moment_μB": 0.0}, "at_the_start": {"neighbours": {"Ni": {"count": 5, "shortest_Å": 2.39, "mean_Å": 2.66}, "Zr": {"count": 7, "shortest_Å": 2.8, "mean_Å": 3.04}}, "charge_e": -1.08, "volume_Å³": 22.7, "moment_μB": 0.0, "atoms_near": "Ni -2.31 0.06 -0.61; Ni 2.30 0.35 0.86; Ni 1.16 2.11 -0.82; Zr 0.41 -0.16 2.76; Zr -0.49 0.09 -2.82; Ni 0.97 -1.91 -1.89; Zr -1.60 -2.16 1.01; Zr 1.90 -2.25 0.53; Ni -1.41 -2.12 -1.65; Zr -1.54 2.64 -0.41; Ni -1.45 1.96 2.14; Zr 2.73 0.13 -1.84; Zr 1.10 2.73 1.67"}}}, {"hop": 3, "cell": 2, "between_sites_of": "Zr", "barrier_eV": {"r²SCAN": 1.04, "PBEsol": 1.05, "RPBE": 1.05}, "end_over_start_eV": {"r²SCAN": -0.21, "PBEsol": -0.15, "RPBE": -0.12}, "substitution_energy_eV": {"r²SCAN": 0.25, "PBEsol": 0.31, "RPBE": 0.32}, "binding_to_the_vacancy_eV": {"r²SCAN": -0.12, "PBEsol": -0.14, "RPBE": -0.1}, "activation_over_the_host's_own_atom_eV": {"r²SCAN": 1.02, "PBEsol": 0.99, "RPBE": 0.99}, "barrier_of_the_host's_own_atom_eV": {"r²SCAN": 0.14, "PBEsol": 0.2, "RPBE": 0.16}, "vacancy's_formation_energy_with_no_guest_eV": {"r²SCAN": 1.67, "PBEsol": 1.68, "RPBE": 1.5}, "log10_of_the_hop's_rate_per_s": {"100 °C": {"r²SCAN": -1.1, "PBEsol": -1.3, "RPBE": -1.3, "spread": 0.2}, "400 °C": {"r²SCAN": 5.4, "PBEsol": 5.3, "RPBE": 5.3, "spread": 0.1}}, "in_r²SCAN": {"with_no_vacancy": {"distance_from_the_site_Å": 0.1, "neighbours": {"Ni": {"count": 6, "shortest_Å": 2.52, "mean_Å": 2.67}, "Zr": {"count": 6, "shortest_Å": 2.68, "mean_Å": 2.97}}, "charge_e": -1.0, "volume_Å³": 21.5, "moment_μB": 0.0}, "at_the_start": {"neighbours": {"Ni": {"count": 6, "shortest_Å": 2.49, "mean_Å": 2.66}, "Zr": {"count": 6, "shortest_Å": 2.7, "mean_Å": 3.04}}, "charge_e": -0.97, "volume_Å³": 22.0, "moment_μB": 0.0, "atoms_near": "Ni 0.37 -1.77 1.71; Ni 2.32 0.69 -0.58; Ni 0.44 2.05 -1.43; Ni 1.81 0.32 1.98; Zr 0.38 2.28 1.38; Zr 0.72 -2.30 -1.29; Zr -1.92 -0.15 -2.01; Ni 0.79 -0.08 -2.69; Ni -1.71 -2.41 -0.28; Zr -2.86 -0.62 1.14; Zr -2.41 2.29 -0.02; Ni -2.00 1.45 2.48; Zr 2.97 -1.75 0.99"}, "at_the_top": {"neighbours": {"Ni": {"count": 4, "shortest_Å": 2.4, "mean_Å": 2.6}, "Zr": {"count": 6, "shortest_Å": 2.61, "mean_Å": 3.07}}, "charge_e": -0.93, "volume_Å³": 22.7, "moment_μB": 0.0, "cell's_moment_μB": 1.0, "atoms_near": "Ni 1.36 -1.98 -0.02; Ni -1.49 1.60 1.02; Ni 2.52 0.30 0.46; Zr 1.14 2.30 -0.44; Zr -2.63 -0.52 -0.42; Zr -0.54 0.18 -2.78; Ni -1.05 -2.24 -1.71; Ni 2.43 0.24 -2.09; Zr 0.15 1.42 2.92; Ni 0.07 -2.27 2.34; Zr -1.86 2.45 -1.35; Ni -2.04 -0.18 2.81"}, "moving_most_across_the_top": "the guest", "at_the_end": {"neighbours": {"Ni": {"count": 5, "shortest_Å": 2.46, "mean_Å": 2.54}, "Zr": {"count": 6, "shortest_Å": 2.72, "mean_Å": 3.02}}, "charge_e": -0.86, "volume_Å³": 21.6, "moment_μB": 0.0}, "jump_Å": 3.13, "neighbours_left_behind": 8, "other_atoms_that_moved_over_1_Å": ["Ni 2.2"], "band": [[0.0, 0.0], [0.5, 0.59], [1.1, 0.96], [1.7, 1.05], [2.3, 1.04], [3.1, 0.54], [3.1, 0.03], [3.1, -0.15]], "other_bands'_tops_eV": ["1.05"], "moved_with_spin": false, "rise_in_the_cell's_pressure_from_start_to_top_GPa": 0.16, "estimated_change_at_a_relaxed_volume_eV": {"barrier": 0.02}}, "notes_on_the_results": {"doubts": ["At the end, a host atom lies over 1 Å from its place in the hop of the host's own atom."]}}, {"hop": 4, "cell": 3, "between_sites_of": "Ni", "barrier_eV": {"r²SCAN": 0.75, "PBEsol": 0.66, "RPBE": 0.71}, "end_over_start_eV": {"r²SCAN": 0.11, "PBEsol": 0.09, "RPBE": 0.12}, "substitution_energy_eV": {"r²SCAN": 0.66, "PBEsol": 0.75, "RPBE": 0.68}, "binding_to_the_vacancy_eV": {"r²SCAN": -0.13, "PBEsol": -0.22, "RPBE": -0.18}, "activation_over_the_host's_own_atom_eV": {"r²SCAN": 0.28, "PBEsol": 0.29, "RPBE": 0.32}, "barrier_of_the_host's_own_atom_eV": {"r²SCAN": 0.6, "PBEsol": 0.59, "RPBE": 0.57}, "vacancy's_formation_energy_with_no_guest_eV": {"r²SCAN": 1.24, "PBEsol": 1.26, "RPBE": 1.25}, "log10_of_the_hop's_rate_per_s": {"100 °C": {"r²SCAN": 2.8, "PBEsol": 4.0, "RPBE": 3.3, "spread": 1.2}, "400 °C": {"r²SCAN": 7.5, "PBEsol": 8.2, "RPBE": 7.8, "spread": 0.7}}, "host_settled_by_eV": {"r²SCAN": 0.12}, "in_r²SCAN": {"with_no_vacancy": {"distance_from_the_site_Å": 0.1, "neighbours": {"Ni": {"count": 2, "shortest_Å": 2.92, "mean_Å": 2.92}, "Zr": {"count": 8, "shortest_Å": 2.67, "mean_Å": 2.79}}, "charge_e": -2.21, "volume_Å³": 26.4, "moment_μB": 0.0}, "at_the_start": {"neighbours": {"Ni": {"count": 1, "shortest_Å": 2.81, "mean_Å": 2.81}, "Zr": {"count": 8, "shortest_Å": 2.63, "mean_Å": 2.8}}, "charge_e": -2.36, "volume_Å³": 28.4, "moment_μB": 0.0, "atoms_near": "Zr -2.31 -0.83 -0.92; Zr -1.81 1.29 1.44; Zr 1.98 1.14 -1.37; Zr 0.69 -2.37 -1.07; Zr 1.90 0.73 1.82; Zr -0.97 -1.97 1.65; Ni 0.31 2.64 0.90; Zr -1.00 2.25 -1.67; Zr -0.07 -0.25 -3.29"}, "at_the_top": {"neighbours": {"Zr": {"count": 9, "shortest_Å": 2.57, "mean_Å": 2.98}}, "charge_e": -2.2, "volume_Å³": 28.9, "moment_μB": 0.0, "atoms_near": "Zr -0.84 -0.80 -2.29; Zr 0.67 2.37 0.89; Zr 0.44 -0.77 2.48; Zr -2.60 -0.66 0.50; Zr 2.46 0.12 -1.37; Zr -0.49 -2.90 0.22; Zr 0.31 2.34 -2.19; Ni 2.72 0.61 1.66"}, "moving_most_across_the_top": "the guest", "at_the_end": {"neighbours": {"Ni": {"count": 2, "shortest_Å": 2.64, "mean_Å": 2.79}, "Zr": {"count": 9, "shortest_Å": 2.66, "mean_Å": 3.03}}, "charge_e": -2.02, "volume_Å³": 27.2, "moment_μB": 0.0}, "jump_Å": 3.42, "neighbours_left_behind": 6, "other_atoms_that_moved_over_1_Å": [], "band": [[0.0, 0.0], [0.3, 0.05], [0.7, 0.08], [1.2, 0.31], [1.8, 0.58], [2.3], [2.7, 0.47], [3.0, 0.34], [3.4, 0.17], [3.4, 0.1]], "moved_with_spin": false, "rise_in_the_cell's_pressure_from_start_to_top_GPa": -0.07, "estimated_change_at_a_relaxed_volume_eV": {"barrier": 0.0}}}], "run_times": ["r²SCAN relaxations and elastic bands in our DFT code, for a hop into a vacancy, 3 runs (99 atoms): 35 to 52 s each on one H200.", "searches for lower electronic states, and single points in r²SCAN, PBEsol and RPBE, in our DFT code, 7 runs (99 to 100 atoms): 38 to 144 s each on one H200.", "a search for paths on the learned potential PET-MAD-S 1.6, 4 runs (99 atoms): 562 to 727 s each on 4 vCPUs (AMD EPYC).", "r²SCAN relaxations and elastic bands in our DFT code, for a hop into a vacancy, 5 runs (99 atoms): 28 to 165 s each on one H100.", "searches for lower electronic states, and single points in r²SCAN, PBEsol and RPBE, in our DFT code, 9 runs (99 to 100 atoms): 40 to 195 s each on one H100.", "r²SCAN relaxations in our DFT code, of a guest on the host's site, 4 runs (100 atoms): 203 to 479 s each on 8 vCPUs (AMD EPYC 9755).", "r²SCAN relaxation of an element's crystal in our DFT code, 3 runs (1 to 2 atoms): 7 to 13 s each on 8 vCPUs (AMD EPYC).", "PBEsol relaxation of an element's crystal in our DFT code, 3 runs (1 to 2 atoms): 7 to 9 s each on 8 vCPUs (AMD EPYC).", "RPBE relaxation of an element's crystal in our DFT code, 3 runs (1 to 2 atoms): 8 to 10 s each on 8 vCPUs (AMD EPYC)."]}